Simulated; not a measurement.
{"material": "amorphous SiO₂/largely crystalline HfO₂ with an oxide layer of 75% Sr and 25% Te", "family": "dipole layers between amorphous silica and largely crystalline hafnia", "design": {"dopant": "Te", "codopant": "Sr", "share": 75}, "added_cations_1e14_per_cm2": {"Sr": 5.44, "Te": 1.81}, "method": "Learned potentials made this structure. NEP89 quenched the two films, and PET-MAD relaxed them, and then, with every mass set to 25 u, melted the middle of the stack at 5000 K, held it at 3200 K for 4.5 ps, cooled it to 1400 K in 9 ps and then to 100 K, and relaxed it. r²SCAN at 500 eV (PAW, Γ point, dipole correction) then relaxed it for up to 12 steps, towards 0.12 eV/Å. Atoms tagged 0 stayed where the potentials put them, and those tagged 2 moved as one body. The undoped stacks' and crystalline oxides' values were calculated beforehand in the DFT code, with the same PAW files. A threshold shift is the vacuum step of a blank, which is the same stack with a layer of HfO₂, less this stack's.", "check_against_measurements": "This method missed its check: for six elements, differences between mean shifts were 0.32 V off, where 0.25 was allowed and predicting no change gives 0.44. That supports a large change's direction, and not its size. The other quantities are unchecked. Measured with Sr alone, in other stacks: the most negative of five caps of unknown dose (Kirsch et al., Applied Physics Letters, 2008), whose shifts were 0.25 to 0.6 V in size (Sivasubramani et al., VLSI Symposium 2007). No measured shift was compared for Te.", "limits": "There is no silicon channel, gate metal or fixed charge, and the layer was put at the interface by hand. The potentials have no explicit long-range electrostatics. PET-MAD's energies favour large dipoles more than r²SCAN's do, so it probably exaggerates differences between layers. The slab's free faces can set its gap. The melt's height is fixed by an assumed volume for each oxide, which the added thickness mostly repeats.", "note": "This is one small glass. Its step scatters from glass to glass by 0.6 to 1.2 V, depending on the layer, so only the mean of many is a prediction. A state's shares are as the DFT code divides it among the atoms, and another division would give other shares.", "zero_of_the_shifts": "The blank only adds HfO₂ to HfO₂, which should shift nothing, yet its vacuum step lies 0.26 ± 0.05 V from that of the stack with no layer, for an unknown cause. So the zero of these shifts is unsure by about that much, and those from the blank were mostly more negative than the measured ones.", "threshold_shift_of_all_cells_V": {"mean": -1.175, "standard_error": 0.09, "cells": 128, "mean_from_the_stack_with_no_layer": -0.911}, "r2SCAN": {"vacuum_step_hafnia_less_silica_eV": -0.625, "slab_gap_eV": 4.214, "highest_filled_state_shares": {"Si": 0.0, "O": 0.96, "Hf": 0.04, "Sr": 0.0, "Te": 0.0}, "lowest_empty_state_shares": {"Si": 0.01, "O": 0.47, "Hf": 0.09, "Sr": 0.05, "Te": 0.38}, "threshold_shift_V": -0.855, "largest_force_left_eV_per_angstrom": 0.113, "dopants": {"Sr": {"effective_coordination_number": 5.35, "oxygen_bond_angstrom": 2.521, "share_of_its_oxygens_on_Si": 0.5, "share_of_its_oxygens_on_Hf": 0.54}, "Te": {"effective_coordination_number": 3.2, "oxygen_bond_angstrom": 1.916, "share_of_its_oxygens_on_Si": 0.14, "share_of_its_oxygens_on_Hf": 0.43}}, "Si_O_Si_bridges": 43, "oxygens_on_one_Si": 10, "O_O_bonds": 0}, "structure_from_the_learned_potentials": {"cell_angstrom": [10.5, 10.5, 29.0], "elements": "Si O Si O O O O O O Si O O Si O O O Si O O O Si O O O Si O O O O O Si O Si Si Si Si Si Si O O O O O Si Si O O O Si O O Si O Si Si O O Si O Si O O O O Si O O O O O Si O O Hf O O O O O O O O Hf Hf O Hf O O Hf O O O O O O O O O Hf Hf Hf Hf Hf Hf Hf O Hf O O O O O Hf Hf Hf Hf O O O Hf O O O Hf O O O Hf O O O O O Hf Hf O O O O Hf O Hf O O O O Sr Sr O O Sr O Sr Te O O Sr O O Sr Te O", "tags": "001010011000010001111111000001010000111000110110110101100110010001101110211221221112112121212112221212111221111211212211222211222212122112121221111111111111111111", "positions_angstrom": [[4.132, 8.754, 5.767], [2.688, 8.373, 5.065], [9.498, 8.594, 13.729], [7.721, 10.191, 6.128], [8.529, 8.431, 12.366], [3.812, 10.216, 6.375], [1.936, 1.716, 5.885], [3.776, 3.159, 9.888], [3.621, 6.816, 14.548], [5.612, 3.394, 6.479], [0.353, 2.418, 7.975], [10.269, 0.332, 6.481], [8.254, 7.881, 8.302], [9.449, 2.914, 10.143], [8.756, 3.938, 7.737], [3.432, 5.638, 8.185], [9.342, 2.672, 8.569], [3.594, 0.705, 10.778], [4.112, 8.069, 12.181], [5.912, 1.632, 10.008], [4.654, 8.129, 10.638], [6.104, 4.238, 10.571], [8.865, 4.262, 15.606], [1.398, 6.228, 9.729], [0.407, 1.832, 6.437], [3.043, 1.366, 8.155], [9.001, 9.326, 8.285], [4.945, 4.82, 6.056], [0.233, 7.231, 5.386], [10.096, 6.528, 11.552], [9.237, 6.753, 5.825], [3.385, 7.956, 9.643], [8.638, 3.799, 6.11], [2.546, 6.866, 8.81], [3.883, 5.871, 6.63], [1.753, 7.31, 5.912], [1.076, 5.885, 11.25], [6.019, 5.618, 11.394], [5.466, 9.488, 10.358], [9.83, 2.774, 5.61], [2.514, 5.866, 5.735], [5.71, 3.415, 8.083], [1.446, 1.947, 10.417], [5.238, 0.49, 11.003], [7.04, 8.724, 5.909], [4.868, 5.591, 12.539], [0.536, 8.312, 16.51], [8.46, 1.379, 8.091], [5.395, 3.13, 9.635], [10.243, 2.215, 12.522], [4.424, 7.41, 6.655], [8.588, 7.162, 11.37], [5.634, 8.903, 5.105], [3.693, 6.685, 12.972], [0.252, 2.788, 11.127], [9.16, 6.843, 7.448], [8.917, 5.226, 5.397], [2.925, 1.778, 9.74], [8.222, 7.439, 9.838], [3.354, 1.25, 6.586], [6.888, 8.104, 7.431], [0.792, 4.3, 11.444], [7.098, 3.296, 5.814], [4.581, 2.198, 6.075], [8.854, 0.055, 7.241], [5.782, 0.614, 12.468], [3.033, 0.077, 15.322], [1.863, 7.658, 7.532], [7.56, 5.991, 11.897], [5.611, 6.839, 10.397], [7.325, 3.706, 15.159], [8.114, 7.74, 5.162], [9.229, 1.326, 23.881], [9.49, 2.65, 16.709], [2.963, 4.785, 20.184], [6.42, 1.324, 23.931], [9.23, 4.828, 23.878], [7.979, 8.345, 20.262], [1.49, 3.075, 22.119], [3.985, 8.325, 23.882], [2.776, 8.23, 20.291], [8.674, 4.788, 20.33], [1.439, 8.259, 18.705], [0.024, 10.073, 23.507], [10.407, 1.224, 15.645], [4.284, 3.187, 19.83], [3.98, 1.331, 23.877], [5.312, 8.225, 20.066], [7.857, 1.326, 22.408], [7.983, 3.414, 18.187], [4.021, 6.574, 21.922], [5.186, 1.308, 19.782], [9.236, 8.327, 23.881], [0.308, 9.399, 13.389], [2.807, 10.017, 18.383], [3.977, 4.829, 23.882], [6.419, 4.824, 23.932], [4.015, 3.082, 21.922], [6.488, 4.856, 18.048], [5.274, 6.575, 23.508], [6.699, 8.139, 18.591], [2.609, 4.826, 22.406], [9.219, 2.866, 19.804], [9.277, 6.671, 19.817], [4.064, 6.523, 19.705], [6.74, 3.076, 22.118], [0.027, 6.575, 23.503], [0.399, 10.075, 18.267], [0.041, 1.25, 20.159], [5.387, 6.658, 17.904], [8.0, 1.268, 20.251], [9.266, 3.074, 21.924], [9.683, 10.007, 16.512], [1.5, 1.269, 18.728], [7.857, 4.826, 22.407], [4.294, 10.017, 19.748], [9.269, 10.074, 21.924], [1.17, 4.826, 23.929], [7.869, 6.422, 18.376], [9.319, 10.119, 19.731], [1.17, 1.324, 23.935], [6.426, 8.327, 23.933], [6.743, 10.074, 22.115], [5.269, 3.076, 23.505], [5.544, 4.895, 19.903], [0.935, 5.419, 15.758], [6.745, 6.577, 22.121], [5.277, 10.074, 23.506], [1.493, 10.076, 22.119], [4.02, 10.072, 21.924], [3.155, 2.835, 14.681], [9.27, 6.577, 21.921], [4.931, 3.448, 17.926], [2.612, 8.327, 22.408], [2.606, 1.326, 22.408], [2.753, 1.558, 20.216], [2.881, 6.958, 18.049], [1.496, 6.577, 22.113], [8.379, 9.162, 17.902], [0.02, 3.074, 23.508], [5.484, 9.64, 17.934], [7.862, 8.326, 22.409], [1.176, 8.324, 23.93], [10.494, 8.405, 20.114], [2.577, 2.233, 17.269], [8.634, 9.468, 14.849], [9.496, 4.727, 13.336], [7.876, 1.153, 13.334], [0.218, 6.512, 18.424], [0.204, 3.0, 18.303], [3.85, 8.5, 16.301], [7.526, 2.152, 15.712], [3.274, 4.968, 16.161], [3.822, 1.656, 15.937], [2.229, 6.261, 12.299], [9.683, 7.063, 14.322], [6.591, 1.314, 17.859], [7.351, 3.618, 13.572], [8.959, 1.013, 17.788], [1.584, 0.805, 13.462], [10.11, 6.566, 16.321], [6.271, 4.61, 15.981]]}, "structure_after_r2SCAN": {"cell_angstrom": [10.5, 10.5, 29.0], "elements": "Si O Si O O O O O O Si O O Si O O O Si O O O Si O O O Si O O O O O Si O Si Si Si Si Si Si O O O O O Si Si O O O Si O O Si O Si Si O O Si O Si O O O O Si O O O O O Si O O Hf O O O O O O O O Hf Hf O Hf O O Hf O O O O O O O O O Hf Hf Hf Hf Hf Hf Hf O Hf O O O O O Hf Hf Hf Hf O O O Hf O O O Hf O O O Hf O O O O O Hf Hf O O O O Hf O Hf O O O O Sr Sr O O Sr O Sr Te O O Sr O O Sr Te O", "tags": "001010011000010001111111000001010000111000110110110101100110010001101110211221221112112121212112221212111221111211212211222211222212122112121221111111111111111111", "positions_angstrom": [[4.132, 8.754, 5.767], [2.688, 8.373, 5.065], [9.414, 8.376, 13.73], [7.721, 10.191, 6.128], [8.483, 8.312, 12.336], [3.812, 10.216, 6.375], [1.936, 1.716, 5.885], [3.781, 3.101, 9.913], [3.566, 6.633, 14.517], [5.612, 3.394, 6.479], [0.353, 2.418, 7.975], [10.269, 0.332, 6.481], [8.254, 7.881, 8.302], [9.452, 2.885, 10.145], [8.756, 3.938, 7.737], [3.432, 5.638, 8.185], [9.342, 2.672, 8.569], [3.588, 0.612, 10.728], [4.13, 7.959, 12.188], [5.888, 1.537, 9.943], [4.655, 8.047, 10.642], [6.125, 4.134, 10.556], [8.786, 3.942, 15.562], [1.397, 6.186, 9.709], [0.407, 1.832, 6.437], [3.043, 1.366, 8.155], [9.001, 9.326, 8.285], [4.945, 4.82, 6.056], [0.233, 7.231, 5.386], [10.052, 6.397, 11.496], [9.237, 6.753, 5.825], [3.372, 7.944, 9.655], [8.638, 3.799, 6.11], [2.546, 6.866, 8.81], [3.883, 5.871, 6.63], [1.753, 7.31, 5.912], [1.052, 5.799, 11.218], [5.986, 5.517, 11.359], [5.478, 9.394, 10.342], [9.83, 2.774, 5.61], [2.514, 5.866, 5.735], [5.71, 3.415, 8.083], [1.435, 1.872, 10.38], [5.223, 0.402, 10.958], [7.04, 8.724, 5.909], [4.827, 5.467, 12.49], [0.37, 7.974, 16.491], [8.46, 1.379, 8.091], [5.39, 3.05, 9.62], [10.236, 2.107, 12.499], [4.424, 7.41, 6.655], [8.556, 7.052, 11.338], [5.634, 8.903, 5.105], [3.666, 6.565, 12.94], [0.262, 2.702, 11.119], [9.16, 6.843, 7.448], [8.917, 5.226, 5.397], [2.926, 1.724, 9.744], [8.191, 7.397, 9.82], [3.354, 1.25, 6.586], [6.888, 8.104, 7.431], [0.81, 4.208, 11.436], [7.098, 3.296, 5.814], [4.581, 2.198, 6.075], [8.854, 0.055, 7.241], [5.762, 0.523, 12.42], [2.907, -0.134, 15.378], [1.863, 7.658, 7.532], [7.522, 5.888, 11.862], [5.571, 6.735, 10.36], [7.237, 3.404, 15.117], [8.114, 7.74, 5.162], [9.0, 0.889, 23.845], [9.359, 2.339, 16.702], [2.734, 4.368, 20.134], [6.191, 0.886, 23.895], [9.001, 4.391, 23.843], [7.765, 7.915, 20.222], [1.261, 2.638, 22.084], [3.756, 7.887, 23.846], [2.551, 7.788, 20.261], [8.425, 4.364, 20.283], [1.232, 7.847, 18.691], [-0.205, 9.636, 23.472], [10.314, 0.897, 15.678], [4.054, 2.78, 19.764], [3.751, 0.894, 23.841], [5.094, 7.826, 20.041], [7.628, 0.888, 22.372], [7.821, 3.034, 18.142], [3.792, 6.137, 21.886], [4.976, 0.922, 19.71], [9.007, 7.889, 23.846], [0.224, 9.199, 13.438], [2.581, 9.592, 18.362], [3.748, 4.391, 23.847], [6.19, 4.387, 23.897], [3.786, 2.644, 21.886], [6.318, 4.464, 18.035], [5.045, 6.138, 23.472], [6.476, 7.748, 18.57], [2.38, 4.389, 22.37], [9.005, 2.438, 19.78], [9.065, 6.238, 19.778], [3.851, 6.112, 19.675], [6.511, 2.638, 22.083], [-0.202, 6.138, 23.468], [0.178, 9.663, 18.285], [-0.175, 0.829, 20.158], [5.183, 6.24, 17.903], [7.781, 0.836, 20.201], [9.037, 2.637, 21.889], [9.51, 9.69, 16.528], [1.276, 0.849, 18.739], [7.628, 4.388, 22.372], [4.074, 9.636, 19.723], [9.04, 9.636, 21.888], [0.941, 4.388, 23.894], [7.682, 6.053, 18.323], [9.102, 9.687, 19.732], [0.941, 0.887, 23.899], [6.197, 7.889, 23.898], [6.514, 9.637, 22.08], [5.04, 2.638, 23.47], [5.325, 4.455, 19.877], [0.794, 5.166, 15.671], [6.516, 6.139, 22.086], [5.048, 9.636, 23.47], [1.264, 9.638, 22.084], [3.791, 9.635, 21.889], [2.992, 2.607, 14.852], [9.041, 6.139, 21.886], [4.782, 3.064, 17.864], [2.383, 7.889, 22.372], [2.377, 0.888, 22.373], [2.551, 1.064, 20.214], [2.683, 6.574, 18.006], [1.267, 6.14, 22.078], [8.132, 8.853, 17.878], [-0.209, 2.637, 23.472], [5.267, 9.262, 17.925], [7.632, 7.888, 22.373], [0.948, 7.886, 23.895], [10.276, 7.964, 20.089], [2.486, 1.872, 17.438], [8.502, 9.2, 14.837], [9.385, 4.529, 13.279], [7.86, 0.912, 13.296], [-0.005, 6.106, 18.347], [0.035, 2.62, 18.331], [3.615, 8.267, 16.3], [7.427, 1.841, 15.648], [3.158, 4.781, 16.125], [3.709, 1.41, 16.055], [2.201, 6.199, 12.258], [9.566, 6.827, 14.258], [6.445, 0.909, 17.829], [7.28, 3.378, 13.526], [8.812, 0.69, 17.755], [1.439, 0.645, 13.603], [9.948, 6.252, 16.271], [6.181, 4.281, 15.962]]}, "run_times": ["melt and quench of 2 cells with the learned potential PET-MAD, 64 runs (162 atoms): 2,706 to 5,179 s each on 4 vCPUs (AMD EPYC, Intel Xeon).", "r²SCAN relaxation, 128 runs (162 atoms): 121 to 1,333 s each on 16 vCPUs (AMD EPYC, Intel Xeon).", "HSE06 single point, 4 runs (162 atoms): 609 to 1,243 s each on 16 vCPUs (AMD EPYC, Intel Xeon)."]}